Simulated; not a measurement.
{"property": "capture of carriers at a defect's level", "host": "monoclinic HfO₂", "formula": "HfO2", "space_group": "P2_1/c", "defect": "N on a site of O next to a vacancy of O", "symbol": "N_O–v_O", "level": "(+2/+1)", "lies_on": "site 1 of O's 2 kinds (4 Hf at a mean 2.20 Å in the crystal) and site 2 of O's 2 kinds (3 Hf at a mean 2.08 Å in the crystal)", "method": "Every value is calculated by DFT, and not measured, in our plane-wave PAW DFT code. Each is under its method's name: the screened hybrid HSE06; DD-r²SCAN, which is r²SCAN with a share of 1/ε∞ = 0.22 of unscreened exact exchange; the middle-range hybrid HISS; or plain r²SCAN, whose gap is too narrow. The cell has 144 sites, on r²SCAN's lattice, with one mean-value k-point and smooth cutoffs centred on 510 eV (HSE06 and HISS) and 540 eV (DD-r²SCAN and r²SCAN). Each charge's start came from a search of many sites, shapes and spins in r²SCAN and HSE06, on an earlier build. HSE06 relaxed those starts. To find two states that a downhill path joins, one charge's structure is then given the other charge and relaxed. Each method relaxed both states at those spins, and followed each along the line through the minima, with closed shells kept unpolarised. Lower electronic states were searched for at both minima's structures, and not at the other points. The points take a looser SCF tolerance than the default, which moved a test's energy by under 0.2 meV. Where the carrier leaves its orbital on the defect, the difference of the two curves is extended as a straight line. Levels have Kumagai and Oba's correction (Phys. Rev. B 89, 195205), and count from that method's own band edges. The ions beyond the cell are added, as a second vibration that a point charge displaces, to the relaxation energies, Huang–Rhys factors, light, barriers and cross-sections. Cross-sections follow Alkauskas, Yan and Van de Walle (Phys. Rev. B 90, 075202), on each method's anharmonic curves. All take HSE06's electron–phonon coupling with the bands within 26 meV of the edge, uncorrected for the cell's charge, and a point charge's Sommerfeld factor at HSE06's harmonic mean mass. That analysis is by our own code. There is no spin–orbit coupling, dispersion term, vibrational entropy or narrowing of the gap by vibrations.", "lab_check": {"result": "This kind missed most of the marks that were set before it was compared with measurements. Only its levels passed. The figures are HSE06's, mostly for Si, Ge and GaN, and no gate oxide or silicon nitride was checked.", "levels": "Passed in HSE06 and DD-r²SCAN, and missed in the other two. 55 of 57 were found, and missed by 0.13 eV on average (10% of the gap), and by up to 0.67. DD-r²SCAN's missed by 0.13, HISS's by 0.18 and r²SCAN's by 0.28. Differences within a host missed by 0.14 eV, which is 90% of their mean size, though those over 0.2 eV had the right sign in 93% of pairs. The only three in oxides (Ga₂O₃ and ZnO) were all about 0.4 eV too shallow (34 to 71% of their depth). HSE06's gaps of GaN and AlN are 8% too narrow, and the other hybrids' 5 to 16% too wide. Oxides' gaps may be further off.", "relaxation_energies": "Missed. 20 were too large by 0.17 eV on average (53% of the measured mean), as an offset and not a factor, and the other hybrids' were larger still. In GaN about 0.07 eV of that comes from how the measured ones are defined. Changes within a host were good to 28%, and those over 0.1 eV had the right sign in 96% of pairs. Ten phonon energies were 37% too low, largely as they leave out the ions beyond the cell.", "light": "Missed. All 16 energies were too low, by 0.45 eV on average (17%; DD-r²SCAN's missed by 12% and HISS's by 11%) and by up to 1.3 in ZnO, though changes over 0.2 eV within a host all had the right sign. Ten widths in GaN were within 11% on average, but their order was unreliable.", "cross_sections": "Missed badly. 30 of 44 got a value. The 16 that release under three times their relaxation energy were off by a median factor of 10, and by up to 10⁵. The other 14 were off by a median factor of about 6,000, and by up to 10¹⁰ or more, nearly all too low, as were all 7 at attractive centres.", "barriers": "Missed. The cross-sections' own had a value for only 11, which missed by 0.02 eV on average, or as much as their size. Of the 16 classical barriers on the curves, 8 were under 0.1 eV, and the rest were 0.12 to 2.3 eV. So a high barrier or a small cross-section here doesn't show that the real capture is slow."}, "known_error": "A random sample, of 69 levels of 25 defects, was repeated in HSE06 in a cell about twice as large, at one k-point. In gaps over 2 eV the levels moved by 0.3% of the gap on average, the relaxation energies by 1.5% of their mean and the barriers by 5% of theirs. In narrower gaps those were 1.3%, 7% and 27%, the last mostly in a few cases. Cross-sections typically moved under twofold, but at worst by over 10⁵ (in Ge). By the later, fuller set of those repeats, about one in nine distances between the minima, and one in seven Huang–Rhys factors, moved by 10% or more. Searching 26 crossings in all coordinates changed their barriers by about 20% of their mean, and lowered 5 by over 0.1 eV. In a small cell, VASP's HSE06 repeated 172 sums of the two relaxation energies to 0.3% of their mean in the wider gaps, and to 0.5% in the narrower. In one more it ended in another electronic state, and was 55% higher. A barrier that rests on an extended curve is rough. Searching 61 defects again, with three times the random moves, found a lower state at 7 of their 183 stable charges (4%).", "definitions": "Q is the mass-weighted distance along the straight line from the higher charge's minimum (x = 0) to the lower's (x = 1). A charge's relaxation energy is its energy at the other's structure above its own minimum. Its phonon energy is from the cell's curvature along Q about that minimum, and its Huang–Rhys factor counts the phonons in its relaxation. A barrier on the curves is the least classical energy at which the two states meet, with the carrier at its band's edge. Tunnelling or a crossing off the line can make a real activation energy far lower, and a repulsive centre's field adds to it. Marcus's is (released − λ)²/4λ, for the mean relaxation energy λ, where the two are within twofold. A capture is inverted if it releases more than the final charge's relaxation energy. Light's energies are vertical ones, between the level and that band's edge. They're given where they lie in the gap and both charges keep the carrier on the defect, and don't show that it glows. A width is at half height, for a Gaussian. It takes one vibration along the line for all those in the cell, and so is narrower than they would give wherever soft and stiff ones both take part. A cross-section is for direct capture by many phonons alone, into one final structure, and is the coefficient over √(3kT/m), with the density-of-states mass. It leaves out capture through excited or hydrogen-like states, other vibrations, Auger capture and light, so a real one can be far larger. The carrier is taken to be in its band, though many oxides trap holes by themselves. A host's atom between the sites, with an empty site beside it, has sometimes just swung aside by about 1 Å, with its bonds whole. A small v is a vacancy.", "notes_with_values_in_HSE06_unless_they_name_another_method": ["In this host HSE06 traps a hole with no defect, about 0.11 eV from its band's edge. So a defect binds one only by as much as its level is deeper than that.", "Some of these results are doubtful; see the notes after them."], "band_gap_eV": {"HSE06": 5.72, "DD-r²SCAN": 6.58, "HISS": 6.58, "r²SCAN": 4.59}, "level_above_valence_band_eV": {"HSE06": 0.82, "DD-r²SCAN": 1.32, "HISS": 1.39, "r²SCAN": 0.17}, "distance_between_the_minima_u½Å": {"HSE06": 3.63, "DD-r²SCAN": 3.7, "HISS": 3.75, "r²SCAN": 3.39}, "longest_move_of_an_atom_Å": {"HSE06": 0.15, "DD-r²SCAN": 0.15, "HISS": 0.16, "r²SCAN": 0.13}, "part_of_each_relaxation_energy_from_ions_beyond_the_cell_eV": 0.28, "states": [{"charge": 2, "net_spin_μB": 1, "structure_in_HSE06": "One N lies 0.51 Å from a 4-fold site of O, with 4 Hf at 2.10 to 2.47 Å and 3 O at 2.52 to 2.70 Å. A 3-fold site of O is empty, 2.03 Å from the N.", "relaxation_is_a_rough_one_from_an_extended_curve_in": "r²SCAN", "relaxation_energy_eV": {"HSE06": 1.09, "DD-r²SCAN": 1.19, "HISS": 1.29, "r²SCAN": 0.95}, "phonon_energy_meV": {"HSE06": 23, "DD-r²SCAN": 24, "HISS": 24, "r²SCAN": 22}, "Huang_Rhys_factor": {"HSE06": 38.0, "DD-r²SCAN": 42.0, "HISS": 45.0, "r²SCAN": 34.0}}, {"charge": 1, "net_spin_μB": 0, "structure_in_HSE06": "One N lies 0.37 Å from a 4-fold site of O, with 4 Hf at 2.06 to 2.29 Å and 1 O at 2.64 Å. A 3-fold site of O is empty, 2.17 Å from the N.", "relaxation_energy_eV": {"HSE06": 1.3, "DD-r²SCAN": 1.35, "HISS": 1.41, "r²SCAN": 1.15}, "phonon_energy_meV": {"HSE06": 26, "DD-r²SCAN": 27, "HISS": 27, "r²SCAN": 26}, "Huang_Rhys_factor": {"HSE06": 42.0, "DD-r²SCAN": 43.0, "HISS": 45.0, "r²SCAN": 37.0}}], "electron_capture": {"reaction": "N_O–v_O(+2) + e⁻ → N_O–v_O(+1)", "centre": "attractive", "energy_released_eV": {"HSE06": 4.9, "DD-r²SCAN": 5.26, "HISS": 5.18, "r²SCAN": 4.41}, "barrier_on_the_curves_eV": {"HSE06": "over 2.5", "DD-r²SCAN": "over 2.5", "HISS": "over 2.5"}, "Marcus's_barrier_eV": {"HSE06": "over 2.5", "DD-r²SCAN": "over 2.5", "HISS": "over 2.5", "r²SCAN": "over 2.5"}, "emitted_light_eV": {"HSE06": 3.61, "DD-r²SCAN": 3.91, "HISS": 3.77, "r²SCAN": 3.26}, "its_width_at_0_K_eV": {"HSE06": 0.52, "DD-r²SCAN": 0.53, "HISS": 0.54, "r²SCAN": 0.51}, "absorbed_light_that_frees_the_carrier_eV": {"DD-r²SCAN": 6.45, "HISS": 6.47}, "doubts_on_the_cross_section": "In HSE06 the capture releases over three times its relaxation energy, where one vibration gives far too little, and other routes usually take over. The coupling along the line is very weak, as it is where symmetry forbids it, so other vibrations, or a band just past the edge, may carry the capture. An attractive centre often captures much faster through its hydrogen-like states.", "direct_multiphonon_cross_section_at_300_K_cm²": {"HSE06": "under 1e-24", "DD-r²SCAN": "under 1e-24", "HISS": "under 1e-24", "r²SCAN": "under 1e-24"}, "in_HSE06": {"coupling_eV_per_u½Å": 0.0031, "coupling_taken_at": "N_O–v_O(+1)", "Sommerfeld_factor_at_300_K": 21.0}}, "hole_capture": {"reaction": "N_O–v_O(+1) + h⁺ → N_O–v_O(+2)", "centre": "repulsive", "energy_released_eV": {"HSE06": 0.82, "DD-r²SCAN": 1.32, "HISS": 1.39, "r²SCAN": 0.17}, "barrier_rests_on_an_extended_curve_in": "DD-r²SCAN and r²SCAN", "barrier_on_the_curves_eV": {"HSE06": 0.02, "DD-r²SCAN": 0.0, "HISS": 0.0}, "Marcus's_barrier_eV": {"HSE06": 0.03, "DD-r²SCAN": 0.0, "HISS": 0.0, "r²SCAN": 0.18}, "emitted_light_eV": {"DD-r²SCAN": 0.13, "HISS": 0.11}, "absorbed_light_that_frees_the_carrier_eV": {"HSE06": 2.11, "DD-r²SCAN": 2.67, "HISS": 2.81, "r²SCAN": 1.32}, "direct_multiphonon_cross_section_at_300_K_cm²": {"HSE06": 6.6e-18, "DD-r²SCAN": 1.4e-17, "HISS": 1.4e-17, "r²SCAN": 1.6e-20}, "its_range_among_the_hybrids_in_decades": 0.3, "in_HSE06": {"coupling_eV_per_u½Å": 0.014, "coupling_taken_at": "N_O–v_O(+2)", "Sommerfeld_factor_at_300_K": 0.0014, "coefficient_at_300_K_cm³_per_s": 4.3e-11, "cross_section_cm²": {"150 K": 8.9e-19, "450 K": 1.6e-17}, "its_activation_energy_near_300_K_eV": 0.06}}, "agreement_between_methods": {"the_level_lies": {"in the gap's lower half": "HSE06, DD-r²SCAN, HISS and r²SCAN"}, "the_lower_barrier_on_the_curves_is": {"the hole's": "HSE06, DD-r²SCAN, HISS and r²SCAN"}, "the_electron's_capture_is": {"inverted": "HSE06, DD-r²SCAN, HISS and r²SCAN"}, "the_hole's_capture_is": {"not inverted": "HSE06 and r²SCAN", "inverted": "DD-r²SCAN and HISS"}, "range_of_λ_among_the_hybrids_as_percent_of_its_mean": 12}, "atoms_in_HSE06": {"orbital_that_takes_the_carrier": "By Löwdin's projections at x = 0.5 and one k-point, which can make like atoms differ, it has 57% on N1 (mostly p), 7% on O3 (mostly p) and 6% on O2 (mostly p), and 2% on the half of the atoms that is furthest from the defect.", "bonds_and_near_distances_that_change_most_Å_from_+2_to_+1": ["Hf4–N1 2.452 → 2.243", "Hf5–N1 2.469 → 2.292", "Hf1–Hf2 3.884 → 3.725", "Hf4–O9 2.004 → 2.109", "Hf5–O10 2.091 → 2.180", "Hf6–O3 2.315 → 2.229", "Hf7–O2 2.269 → 2.205"], "shortest_distances_between_a_vacancy's_neighbours_Å": ["Hf–Hf 3.61 → 3.62 (3.31 in the perfect crystal)", "Hf–Hf 3.88 → 3.72 (3.41 in the perfect crystal)", "Hf–Hf 4.34 → 4.33 (3.91 in the perfect crystal)"], "columns": "atom | place at x = 0, in Å from the defect's middle | move to x = 1, in Å | moments at x = 0 and 1, in μB | Bader charges likewise", "nearest_atoms": ["N1 | 0.91 0.22 0.39 | 0.15 0.00 0.01 | 0.64 0.00 | -1.39 -1.83", "Hf1 | -0.21 -0.97 1.71 | 0.09 0.04 -0.06 | 0.01 0.00 | 2.70 2.68", "Hf2 | 0.36 1.46 -1.27 | 0.04 -0.02 0.09 | 0.02 0.00 | 2.70 2.68", "Hf3 | -2.86 -1.39 -0.71 | 0.02 0.00 0.01 | 0.00 0.00 | 2.72 2.72", "O1 | -1.90 -1.89 1.09 | 0.03 0.02 -0.01 | 0.00 0.00 | -1.38 -1.38", "Hf4 | 2.49 -1.30 -0.70 | -0.10 0.06 0.06 | 0.04 0.00 | 2.75 2.75", "Hf5 | 2.05 1.74 1.98 | -0.05 -0.04 -0.09 | 0.03 0.00 | 2.76 2.75", "O2 | 0.96 2.74 0.31 | -0.01 0.12 -0.04 | 0.07 0.00 | -1.38 -1.40", "O3 | 0.87 -2.35 0.33 | 0.00 -0.13 0.03 | 0.09 0.00 | -1.38 -1.41", "O4 | -0.57 0.49 -2.85 | 0.00 -0.03 0.07 | 0.00 0.00 | -1.37 -1.38", "O5 | -1.44 -2.65 -1.42 | 0.00 -0.02 0.01 | 0.00 0.00 | -1.36 -1.37", "O6 | 1.86 0.19 -2.14 | 0.02 0.02 -0.03 | 0.01 0.00 | -1.41 -1.41", "O7 | -1.49 2.27 -1.31 | 0.01 -0.02 0.04 | 0.00 0.00 | -1.37 -1.38", "O8 | -1.36 0.61 2.21 | 0.00 -0.01 -0.01 | 0.02 0.00 | -1.35 -1.37", "Hf6 | 2.08 -3.47 1.96 | -0.01 -0.02 -0.01 | 0.00 0.00 | 2.78 2.78", "Hf7 | -0.18 4.31 1.50 | 0.01 0.01 -0.01 | 0.00 0.00 | 2.78 2.77", "O9 | 3.65 -2.79 -1.40 | -0.03 -0.01 0.02 | 0.01 0.00 | -1.34 -1.36", "O10 | 2.79 2.40 3.82 | -0.02 -0.02 -0.01 | 0.01 0.00 | -1.35 -1.36"]}, "curves_in_HSE06": {"columns": "x | Q in u½Å | the cell's energy in eV above its own minimum, of N_O–v_O(+2) | of N_O–v_O(+1). Brackets mark a point that the curve leaves out, as one charge's electrons are changing their state there or before it, and a dash one that wasn't obtained.", "points": ["-1.76 | -6.38 | 2.600 | 6.722", "-1.29 | -4.68 | 1.399 | 4.785", "-0.84 | -3.06 | 0.599 | 3.205", "-0.41 | -1.48 | 0.140 | 1.935", "0.00 | 0.00 | 0.000 | 1.011", "0.25 | 0.91 | 0.053 | 0.581", "0.50 | 1.82 | 0.210 | 0.264", "0.75 | 2.73 | 0.468 | 0.067", "1.00 | 3.63 | 0.810 | 0.000", "1.36 | 4.95 | (1.152) | 0.150", "1.72 | 6.24 | – | 0.614", "2.07 | 7.52 | – | 1.415", "2.43 | 8.82 | – | 2.616"]}, "host_crystal": {"primitive_cell_Å": ["5.1136 0.0000 -0.0068", "0.0000 5.1816 0.0000", "-0.8647 0.0000 5.2237"], "supercell_matrix": [[-1, 2, -1], [1, 2, 1], [2, -1, -1]], "nearest_image_Å": 12.4, "means_over_directions_in_r²SCAN": {"optical_permittivity": 4.55, "static_permittivity": 17.6, "mean_longitudinal_optical_phonon_meV": 83}, "masses_of_one_band_and_valley_in_HSE06": {"electron": {"density_of_states": 1.6, "harmonic_mean": 1.3}, "hole": {"density_of_states": 3.1, "harmonic_mean": 2.7}}}, "notes_on_the_results": {"notes_with_values_in_HSE06_unless_they_name_another_method": ["This N_O–v_O(+2) lies 0.29 eV above the lowest that was found at that charge, which lies on site 2 of O's 2 kinds (3 Hf at a mean 2.08 Å in the crystal) and site 2 of O's 2 kinds (3 Hf at a mean 2.08 Å in the crystal). The level between the two charges' lowest states, which needs a change of site, is at 1.10 eV from the valence band's edge.", "N_O–v_O(+2) is never the lowest charge (a negative U), by at least 0.19 eV: +3 and +1 are equal at 1.29 eV from the valence band's edge, though their lowest states and its own aren't all on one kind of site."]}, "run_times": ["HSE06 relaxation and search for lower electronic states in our DFT code, 4 runs (143 atoms): 29 to 40 s each on one H100.", "HSE06 in our DFT code: both charges' relaxations, the points of both curves, and the searches for lower electronic states (143 atoms): 229 s on one H100.", "HSE06 relaxation of the perfect supercell, and band edges in the primitive cell, in our DFT code (144 atoms): 19 s on one H200.", "HSE06 electron–phonon couplings with the band edges in our DFT code (143 atoms): 161 s on one H100.", "DD-r²SCAN in our DFT code: both charges' relaxations, the points of both curves, and the searches for lower electronic states (143 atoms): 264 s on one H100.", "DD-r²SCAN relaxation of the perfect supercell, and band edges in the primitive cell, in our DFT code (144 atoms): 17 s on one H200.", "HISS in our DFT code: both charges' relaxations, the points of both curves, and the searches for lower electronic states (143 atoms): 284 s on one H100.", "HISS relaxation of the perfect supercell, and band edges in the primitive cell, in our DFT code (144 atoms): 49 s on one H200.", "r²SCAN in our DFT code: both charges' relaxations, the points of both curves, and the searches for lower electronic states (143 atoms): 1,276 s on 32 vCPUs (AMD EPYC 9755).", "r²SCAN relaxation of the perfect supercell, and band edges in the primitive cell, in our DFT code (144 atoms): 20 s on 32 vCPUs (AMD EPYC)."]}